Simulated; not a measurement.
{"formula": "Rb4SrCd3F12", "space_group": "Im-3m", "property": "effective masses", "method": {"name": "r²SCAN without spin–orbit coupling or phonons, as the bare bands' conductivity masses, averaged over each edge's carriers at 300 K", "program": "The DFT code and BoltzTraP2 26.3.1", "known_error": "In our tests against HSE06 with spin–orbit coupling, r²SCAN's mean masses were 8% off for the electrons of 12 semiconductors and 13% off for the holes of nine, which were mostly too light."}, "notes": ["The distance to the next band is the least at one k-point, among the states within 0.1 eV of the edge.", "The calculated cell is nearly 4 copies of a smaller one. That folds the bands, so the next band can be the same one, brought from another wavevector.", "The remaining notes are on the crystal's structure and ground state.", "The gap of a halide in r²SCAN is typically 25 to 35% too narrow, by our tests."], "structure": {"cell": {"a": 8.983}, "sites": [["Rb", "8c", 0.25, 0.25, 0.25], ["Sr", "2a", 0, 0, 0], ["Cd", "6b", 0, 0.5, 0.5], ["F", "12d", 0.25, 0, 0.5], ["F", "12e", 0.259, 0, 0]], "relaxed_in": "r²SCAN", "starting_structure": "a calculated one from the Alexandria database"}, "values": {"electron_mass_mₑ": 0.52, "electron_density_of_states_mass_mₑ": 0.52, "effective_density_of_conduction_states_at_300_K_per_cm3": 9.3e+18, "distance_to_the_next_conduction_band_eV": 2.64, "hole_mass_mₑ": 1.2, "hole_density_of_states_mass_mₑ": 1.1, "effective_density_of_valence_states_at_300_K_per_cm3": 3e+19, "distance_to_the_next_valence_band_eV": 0.41}, "ground_state": {"method": "r²SCAN", "program": "dft", "energy_above_hull_meV_per_atom": 27, "magnetic_order": "none"}, "run_times": {"this_property": ["r²SCAN single point with band energies, 2 runs (20 atoms, 3×3×3 k-mesh): 25 s (bands at 16 k-points) and 33 s (bands at 22 k-points) on 4 vCPUs (Intel Xeon).", "r²SCAN single point with band energies, 3 runs (20 atoms, 3×3×3 k-mesh): from 24 s (bands at 72 k-points) to 37 s (bands at 320 k-points) on 16 vCPUs (Intel Xeon), summing to 90 s.", "BoltzTraP2, band interpolation and Boltzmann transport (20 atoms, 3 bands, 86 irreducible k-points): 3 s on 4 vCPUs (AMD EPYC).", "Together these used 28 vCPU-minutes."]}}